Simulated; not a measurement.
{"step": "CH3Cl* → CH3* + Cl*", "face": "θ-CuAl₂(001)", "about": "Part of a network of reactions for the thermal atomic layer deposition of CuAl2 on itself. The slab was cut from the crystal at rev-vdW-DF2's lattice (a = 6.044, c = 4.870 Å), and is 7.1 Å thick, with its lowest 55% of atoms held and Al outermost. In rev-vdW-DF2 it had the lowest surface energy of 29 endings of 9 low-index faces that aren't polar, each in its smallest cell, at chemical potentials midway between those of the film's equilibria with its two neighbouring solids. In rev-vdW-DF2's tests of this slab with Cl, CO and an adatom, a finer k-mesh than the energies' moved an energy of adsorption by up to 0.07 eV (5.8%), a wider cell (where the site was the same) by 0.02 eV (1.8%), and more held layers by 0.10 eV (8.0%), where the percentages are of those energies' mean size. The film is taken to be this form of the crystal, though it may grow in another, or be amorphous.", "method": "Plane-wave PAW DFT in our DFT code. rev-vdW-DF2 made the structures and vibrations, from starts that learned potentials proposed, and r²SCAN+rVV10, optB88-vdW and RPBE are single points on those structures. optB88-vdW is close kin to rev-vdW-DF2, so their agreement shows little, and RPBE has no dispersion, so it binds large fragments too weakly. A star marks what is adsorbed. Each fragment is alone in its cell on a clean face, where a film that grows is crowded and rough. Energies are electronic, with no zero-point energy unless they say so. The slab is Al64Cu24, with its lowest 48 atoms held, in a cell of 1.46 nm² by 25 Å, with a dipole correction. Its k-mesh is 3×3 for structures and 3×3 for energies, which are extrapolated from a Gaussian smearing of 0.2 eV. Each energy had a search for lower electronic states. rev-vdW-DF2's also tested for a magnet, and the other methods have spin only where it found one. Wavenumbers are with the slab held still, so by the reduced mass the stretch of a bond to one of its atoms is too low, by up to about half where that atom is much the lighter. Reactants and products are each at their lowest found, and apart, from runs that aren't among those timed here. Free molecules and solids were relaxed in rev-vdW-DF2 too, in cells and meshes of their own, and each method has one cutoff for them and the slab. Atoms count as bonded within 1.22 times the sum of their covalent radii plus 0.1 Å, and hollows of different stacking aren't told apart.", "search": "The learned potential PET-MAD began 18 scans and 40 guesses with the bonds half made, and refined the lowest, which it also tried at 24 other places. Another learned potential climbed from 32 copies of the lowest tops. DFT tried 4 of the lowest paths, and a lower one may exist. Moves between sites and conformers are taken to be faster than the step. One calculator jumped between all these structures, which is the likely cause of any warning on its trajectory's energy.", "known_errors": ["Against 15 barriers of small molecules on Ru, Rh, Ir and NiAl, derived from measurements (three are those of functionals that match molecular beams, one of them RPBE), the mean absolute error was 0.41 eV (46% of the mean size) in rev-vdW-DF2, 0.50 (55%) in r²SCAN+rVV10, 0.35 (39%) in optB88-vdW and 0.16 (18%) in RPBE. On average rev-vdW-DF2 put the 7 from the gas 0.56 eV (77%) too low, the 5 splittings on the surface 0.29 eV (31%) too low and the 3 recombinations 0.28 eV (22%) too high. In rev-vdW-DF2, 29 differences between them of over 0.2 eV (0.87 on average) were 58% off, and 86% had the right sign. So rev-vdW-DF2 missed our pass mark (0.2 eV and 25%, with differences under 50% off and 85% right in sign). RPBE met it. Trends between faces are barely tested. No measured case had a halogen, a precursor or a large ligand, or was on Mo or a silicide.", "A random 162 steps were searched again on PET-MAD alone, about three times as hard and from another seed. In rev-vdW-DF2 its top was over 0.1 eV lower (about 14% of a typical barrier) in 24, and that much higher in 11. Only 10 of the lower ones were converged saddles that lead to the products, and those were at most 0.5 eV lower.", "As a test of the program alone, VASP made r²SCAN+rVV10 single points on the same structures for 1099 steps of smaller fragments without spin. Its barriers differed from our DFT code's by a mean 0.004 eV (0.6% of their mean size), and by at most 0.03."], "outcome": "The top is a saddle that was converged on DFT's forces, with a negative curvature along its mode. DFT relaxations from its two sides gave the structures before and after it. Those could stop at 0.05 eV/Å, so either may be a shelf and no true minimum.", "top_above_the_reactants_eV": {"rev-vdW-DF2": 0.46, "r²SCAN+rVV10": 0.4, "optB88-vdW": 0.39, "RPBE": 0.46, "range": "0.07 eV, 16% of their mean size (0.07 eV without RPBE)"}, "top_above_the_free_molecule_eV": {"rev-vdW-DF2": 0.14, "r²SCAN+rVV10": 0.06, "optB88-vdW": 0.03, "RPBE": 0.51, "range": "0.48 eV, 259% of their mean size (0.11 eV without RPBE)", "signs": "too near zero to tell"}, "reaction_energy_eV": {"rev-vdW-DF2": -1.96, "r²SCAN+rVV10": -2.01, "optB88-vdW": -2.09, "RPBE": -1.94, "range": "0.15 eV, 7% of their mean size (0.13 eV without RPBE)", "signs": "agree"}, "rates": {"about": "By transition-state theory, at kT/h over the highest in free energy of the top and the two sides, with no tunnelling, diffusion or count of equivalent paths. Where two fragments meet, a constant is per site, and is to be multiplied by both coverages. The adsorbate's atoms vibrate harmonically on a rigid slab, with imaginary modes and those under 50 cm⁻¹ raised to that, which understates the entropy of what is loosely bound.", "°C": [200, 300, 400], "forward": {"rev-vdW-DF2_zero_point_change_to_the_top_eV": -0.11, "rev-vdW-DF2_prefactor_over_the_top_at_300_°C_per_s": "6.3e+12", "log10_rate_constant_per_s": {"rev-vdW-DF2": [8.9, 9.7, 10.2], "r²SCAN+rVV10": [9.6, 10.2, 10.7], "optB88-vdW": [9.7, 10.3, 10.8], "RPBE": [9.0, 9.7, 10.2], "range": [0.8, 0.6, 0.6], "range_without_RPBE": [0.8, 0.6, 0.6]}}, "backward": {"rev-vdW-DF2_zero_point_change_to_the_top_eV": -0.04, "rev-vdW-DF2_prefactor_over_the_top_at_300_°C_per_s": "1.7e+13", "log10_rate_constant_per_s": {"rev-vdW-DF2": [-12.2, -7.7, -4.6], "r²SCAN+rVV10": [-12.0, -7.6, -4.4], "optB88-vdW": [-12.8, -8.2, -5.0], "RPBE": [-12.0, -7.5, -4.4], "range": [0.8, 0.7, 0.6], "range_without_RPBE": [0.8, 0.6, 0.6]}}, "from_the_gas": {"about": "Of an ideal gas that is trapped at every collision, and then either leaves or takes this step, on 15 sites a nm².", "collisions_per_site_and_s_at_10_Pa": [11000.0, 10000.0, 9500.0], "log10_chance_per_collision": {"rev-vdW-DF2": [-2.6, -2.2, -1.9], "r²SCAN+rVV10": [-1.7, -1.5, -1.4], "optB88-vdW": [-1.5, -1.3, -1.2], "RPBE": [-6.5, -5.4, -4.7], "range": [5.0, 4.1, 3.5], "range_without_RPBE": [1.1, 0.9, 0.7]}}}, "in_rev-vdW-DF2": {"apart": {"CH3Cl*": "Cl to 1 Al", "CH3*": "C to 1 Al", "Cl*": "Cl to 1 Al"}, "along_the_path": {"before": {"eV_against_the_top_on_the_structures_mesh": -0.43, "parting_C1–Cl5_Å": 1.81, "bonded": "Cl to 1 Al"}, "top": {"eV_against_the_top_on_the_structures_mesh": 0.0, "parting_C1–Cl5_Å": 2.39, "bonded": "Cl to 1 Al"}, "after": {"eV_against_the_top_on_the_structures_mesh": -2.38, "parting_C1–Cl5_Å": 3.51, "bonded": "C to 1 Al; Cl to 1 Al"}}, "at_the_top": {"bonds_to_the_slab_Å": {"Cl5–Al(s)": [2.26]}, "own_bonds_Å": {"C1–H2": 1.09, "C1–H3": 1.09, "C1–H4": 1.09}, "bader_charge_e": -0.59, "bader_charges_e": {"C1": -0.04, "H2": 0.04, "H3": 0.04, "H4": 0.05, "Cl5": -0.69}, "work_function_eV": {"clean": 4.06, "with_it": 4.04}, "moment_of_the_cell_μB": 0.5, "largest_move_of_a_slab_atom_Å": 0.28, "wavenumbers_cm-1": "264i 49 50 61 78 89 219 527 541 838 1364 1368 3018 3182 3190", "structure_Å": "C1 0.00 0.00 3.81; H2 -0.87 -0.54 3.44; H3 0.14 1.02 3.48; H4 0.41 -0.29 4.78; Cl5 1.67 -1.07 2.48; Al(s) 1.77 -1.04 0.22"}}, "notes": ["No barrier was sought between the gas and its adsorbed state."], "run_times": ["a search for a fragment's poses with the learned potential PET-MAD (93 atoms): 189 s on 16 vCPUs (AMD EPYC).", "a search for a step's saddles with the learned potential PET-MAD (93 atoms): 806 s on 16 vCPUs (AMD EPYC).", "rev-vdW-DF2 search for a saddle and its ends in our DFT code, with the learned potential PET-MAD choosing the steps, 3 runs (93 atoms): 1,138 to 2,780 s each on 16 vCPUs (AMD EPYC).", "rev-vdW-DF2 relaxation of a slab in our DFT code (88 atoms): 45 s on 16 vCPUs (AMD EPYC).", "rev-vdW-DF2 single point on a slab in our DFT code, with a search for lower electronic states, 4 runs (88 to 93 atoms): 29 to 501 s each on 16 vCPUs (AMD EPYC).", "r²SCAN+rVV10 single point on a slab in our DFT code, with a search for lower electronic states, 3 runs (88 to 93 atoms): 112 to 487 s each on 16 vCPUs (AMD EPYC).", "optB88-vdW single point on a slab in our DFT code, with a search for lower electronic states, 3 runs (88 to 93 atoms): 32 to 310 s each on 16 vCPUs (AMD EPYC).", "RPBE single point on a slab in our DFT code, with a search for lower electronic states, 3 runs (88 to 93 atoms): 34 to 259 s each on 16 vCPUs (AMD EPYC).", "searches for saddles and their ends with a learned potential, and not DFT (93 atoms): 60 s on one shared H100.", "rev-vdW-DF2 force constants of an adsorbate by finite differences in our DFT code, 2 runs (93 atoms): 1,064 to 1,540 s each on 16 vCPUs (AMD EPYC)."]}